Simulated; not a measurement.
{"formula": "Ag2Cl13", "space_group": "P-1", "property": "relaxed structure and formation energy", "method": {"name": "r²SCAN+rVV10", "program": "dft", "known_error": "On crystals of molecules or chains in our tests, it missed measured formation enthalpies by 0.07 eV per atom and volumes by 3% on average. Its competing phases and elements may have used any of our builds. Put on one zero, their energies agreed within 0.13 meV per atom in nine of ten, but about one magnetic run in fifty ended in another state."}, "notes": ["In our tests the cohesive energies of 22 transition metals missed by 0.4 eV per atom on average, and a compound carries its elements' errors in proportion.", "A label such as Cl1 counts that element's sites, in the structure's order.", "The formation energy is relative to fcc Ag and Cl₂ molecules.", "DFT overbinds the Cl₃⁻ ion. In our test of the free ion, Cl⁻ and Cl₂ bind by 1.07 eV in CCSD(T), but by 1.50 in r²SCAN and 1.29 in HSE06. So a crystal that holds it can seem more stable than it is, by about that difference for each ion. In our tests on three salts of Br₃⁻ and I₃⁻, which are measured from the solid halogens, r²SCAN and HSE06 differed by under 0.1 eV, against 0.6 to 0.7 for those of F₃⁻.", "Its gap is called direct or indirect in the zone of the magnetic cell, which is twice as large as the crystal's primitive cell and folds its bands.", "r²SCAN+rVV10 can choose the wrong magnetic order, or give one to a crystal that really has none."], "caution": "Some of these results are doubtful; see the notes after them.", "values": {"formation_energy_eV_per_atom": -0.294, "energy_above_hull_meV_per_atom": 60, "cohesive_energy_eV_per_atom": 1.85, "band_gap_eV": 0.07, "gap_is_direct": true, "least_direct_gap_eV": 0.07, "density_g_per_cm3": 2.86, "volume_Å3_per_atom": 26.23, "magnetic_order": "antiferromagnetic", "kind_of_order_is_decided_in_this_method": true, "net_moment_μB_per_formula_unit": 0.0, "dimensions_of_bonding": 1, "is_polar": false, "nearest_neighbours_Å": {"Cl–Cl": 2.0, "Ag–Cl": 2.33}, "neighbours": {"Ag": "6 Cl (4 at 2.33 to 2.45 and 2 at 2.97 to 2.98 Å) [AgCl₆ octahedron, uneven bonds, angles 71 to 108°]", "Cl1": "2 Ag at 2.40 Å (180° apart)", "Cl2 and Cl7": "1 Cl at 2.00 to 2.06 Å and 1 Ag at 2.97 to 2.98 Å (Cl–Cl–Ag 123 to 132°)", "Cl3": "1 Cl at 2.00 Å", "Cl4": "2 Ag at 2.41 and 2.45 Å (93° apart)", "Cl5": "2 Cl at 2.06 and 2.66 Å (177° apart)", "Cl6": "1 Ag at 2.33 Å and 1 Cl at 2.66 Å (Ag–Cl–Cl 99°)"}, "shortest_distances_of_other_pairs_Å": {"Ag–Ag": 3.54}, "lowest_mixture_of_other_formulas": [{"formula": "Cl2", "space_group": "Cmce", "share_of_atoms": 0.644, "formation_energy_eV_per_atom": -0.207, "structure_is_from": "the Materials Project"}, {"formula": "Ag3Cl5", "space_group": "C2/m", "share_of_atoms": 0.356, "formation_energy_eV_per_atom": -0.621, "structure_is_by_analogy": true}], "energy_above_that_mixture_meV_per_atom": 60}, "structure": {"cell": {"a": 6.782, "b": 7.648, "c": 7.694, "alpha": 96.04, "beta": 90.28, "gamma": 82.49}, "sites": [["Ag", "2i", 0.1097, 0.2772, 0.952], ["Cl", "1a", 0, 0, 0], ["Cl", "2i", 0.131, 0.8394, 0.3537], ["Cl", "2i", 0.148, 0.7196, 0.5737], ["Cl", "2i", 0.1964, 0.5725, 0.9149], ["Cl", "2i", 0.3624, 0.2586, 0.5075], ["Cl", "2i", 0.4046, 0.137, 0.8193], ["Cl", "2i", 0.3463, 0.3578, 0.269]], "relaxed_in": "r²SCAN+rVV10", "before_relaxation": {"source": "a calculated one from the Open Quantum Materials Database", "space_group": "P-1", "cell": {"a": 7.584, "b": 7.765, "c": 7.889, "alpha": 87.79, "beta": 82.19, "gamma": 86.08}, "sites": [["Ag", "2i", 0.1007, 0.2912, 0.9517], ["Cl", "1a", 0, 0, 0], ["Cl", "2i", 0.1142, 0.8281, 0.3344], ["Cl", "2i", 0.1399, 0.7107, 0.5629], ["Cl", "2i", 0.1869, 0.5922, 0.9115], ["Cl", "2i", 0.3829, 0.2118, 0.4894], ["Cl", "2i", 0.3848, 0.1865, 0.826], ["Cl", "2i", 0.4045, 0.217, 0.2284]]}}, "notes_on_the_results": {"notes": ["DFT reaches this structure both by itself and after a learned potential has taken the relaxation's first steps. No distortion of lower symmetry was looked for, except any that an order of spins or orbitals brings, so the crystal may be unstable against one.", "The hull is built from a list of measured and predicted phases of these elements, in the same method. Most of those were relaxed by a learned potential and then loosely by DFT, which in a few left the potential's cell as it was. Unlike the crystal, the competing phases and elements weren't searched for opposed orders of spins that no one atom holds, which could lower some of them.", "The crystal's relaxation moved far from the starting structure.", "Through its 6 Cl, Ag shares an edge with 1 Ag, and a corner with 1 Ag (Ag–Cl–Ag 180°).", "The strongest bonds, judged by their lengths, form chains, and the shortest contact between those is Cl–Cl at 2.66 Å.", "Each spin is spread over several atoms or lies between them. The spin density's absolute value adds up to 0.92 μB per formula unit, and the moments within atomic spheres, without their signs, to 0.64. The state that counts as parallel spins has a net moment of 0.98 μB per formula unit.", "In r²SCAN+rVV10, a gap as narrow as this crystal's is often half the real one, or less."]}, "run_times": {"relaxation_and_ground_state": ["The learned potential PET-MAD, first guess at the structure, which DFT may not use (15 atoms): 18 s on 4 vCPUs (AMD EPYC).", "r²SCAN+rVV10 single point, 12 runs: from 6 s (15 atoms, 3×3×3 k-mesh, spin-polarised) to 32 s (15 atoms, 54 k-points, spin-polarised, light settings) on 16 vCPUs, summing to 2.9 min.", "r²SCAN+rVV10 relaxation, 6 runs (15 atoms): from 11 s (48 k-points, 7 steps) to 95 s (90 k-points, spin-polarised, 11 steps) on 16 vCPUs, summing to 4.8 min.", "r²SCAN+rVV10 single point, 15 runs (spin-polarised, light settings): from 31 s (15 atoms, 48 k-points) to 2.4 min (30 atoms, 24 k-points) on 4 vCPUs (Intel Xeon), summing to 26 min.", "r²SCAN+rVV10 single point, 8 runs (30 atoms, spin-polarised): from 1.8 min to 4.7 min (both of those: 140 k-points) on 16 vCPUs (Intel Xeon), summing to 24 min.", "r²SCAN+rVV10 relaxation (30 atoms, 120 k-points, spin-polarised, 6 steps): 7.4 min on 16 vCPUs (Intel Xeon).", "r²SCAN+rVV10 single point with band energies, 3 runs (30 atoms, 120 k-points, spin-polarised): from 86 s (bands at 38 k-points) to 3.5 min (bands at 186 k-points) on 16 vCPUs (Intel Xeon), summing to 6.5 min.", "Together these used 14 vCPU-hours."]}}